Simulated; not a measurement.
{"property": "migration barrier of a dopant or an impurity", "host": "HfO2", "host_structure": "monoclinic", "guest": "Ti", "defect": "interstitial Ti", "charge": 2, "unpaired_electrons": 0, "choice_of_charge": "A rough first look in r²SCAN tried the charges +4, +3 and +2. This one was taken as the lowest of those over part of the gap. It needn't be the stable one at a given Fermi level.", "definition": "The highest point of the lowest path that was found on which the guest can travel without end in at least one direction, counted from the defect's lowest form (a form is a relaxed local minimum), at a fixed charge and spin. As for diffusion in equilibrium, the path needn't pass through that form, though a guest that starts there has to get out of it first. The guest may take a host atom's site while that atom stays beside it (within 3.3 Å for the lowest form, unless the path has a lower one, and about 4.7 Å on the way, or 0.3 Å more in the larger cell). It leaves out the energy to form the defect, and any trapping at others.", "method": "Plane-wave PAW DFT in our DFT code, on the host's r²SCAN lattice, with the supercell fixed and all atoms free. Forms were relaxed from many starts and joined by climbing-image elastic bands, in r²SCAN at 420 eV, in 96 sites with one mean-value k-point. The search then went on from its low forms and hops in 240 sites with the Γ point. In all it took 280 relaxations and 178 bands in r²SCAN. r²SCAN's barrier is from single points on the deciding structures, at 520 eV with one mean-value k-point. HSE06's adds to each of those the change from r²SCAN to HSE06 in the 96-site cell, where both relaxed the forms and the bands. HSE06 had no search of its own. The barrier has no spin polarisation. Single points at 420 eV, with the searches' k-points, then tested the lowest form and the highest saddle against r²SCAN's triplet and, if that lay under 2.5 eV above, against a start with opposite spins. Warnings about magnetism can come from those. A charged cell has a uniform background, and no correction, which would nearly cancel in a barrier. There is no zero-point, thermal, spin–orbit or added dispersion term.", "known_errors": "Against measured barriers of interstitials, r²SCAN missed 13 in covalent semiconductors, mostly silicon, by 0.11 eV on average (at worst 0.75 too low); 5 of H, Li and He in TiO₂, SnO₂ and In₂O₃ by 0.42 eV on average (at worst 1.15 too low); and 10 loosely measured ones, most in nitrides, by 0.43 eV on average (at worst 1.15 too low). HSE06 did about as well. None was of a halogen or in HfO₂, ZrO₂ or Al₂O₃, and a measured barrier can include trapping or be along a harder direction. The search can miss a lower form or path. A second one, with other random starts and twice the effort, moved 3 of 97 barriers by over 0.1 eV. VASP, on the same structures, came within 0.02 eV of 18 r²SCAN barriers of closed-shell defects in hosts with a gap, on average, and 0.11 at worst.", "doubts": ["Some of these results are doubtful; see the notes after them."], "migration_barrier_eV": {"r2SCAN": 2.81, "HSE06": 2.83}, "r2SCAN_barrier_is_for_travel": "along [1 0 1]", "directions": {"about": "These are r²SCAN's as relaxed, and those by extent count from form A. Directions and planes are in the conventional cell, and stand for their equivalents, which together may span more dimensions than one path does. All but the lowest had a lighter search, and so are upper bounds.", "r2SCAN_barriers_by_extent_of_travel_eV": {"along [1 0 1]": 2.82, "in all three dimensions": 3.05}}, "path": {"about": "Structures and energies here are r²SCAN's as relaxed, before the final single points, and energies count from form A. A letter stands for all of a form's copies by symmetry, and a hop may be taken either way. Up to five of the lowest forms are listed, with those on the path. Other atoms than those named may lie well off their sites.", "forms": {"A": {"r2SCAN_energy_eV": 0.0, "is": "Ti between the sites. Nearest to the guest are 4 O at 1.92 to 2.01 Å."}, "B": {"r2SCAN_energy_eV": 1.24, "is": "Ti 0.6 Å from a site of Hf, with a displaced Hf atom 2.4 Å from it. Nearest to the guest are 4 O at 1.91 to 2.17 Å and 1 O at 2.37 Å."}, "C": {"r2SCAN_energy_eV": 1.32, "is": "Ti between the sites. Nearest to the guest are 6 O at 1.93 to 2.26 Å."}, "D": {"r2SCAN_energy_eV": 2.01, "is": "Ti between the sites. Nearest to the guest are 4 O at 1.93 to 2.08 Å and 1 O at 2.36 Å."}, "E": {"r2SCAN_energy_eV": 2.31, "is": "Ti between the sites. Nearest to the guest are 6 O at 1.97 to 2.31 Å."}}, "hops": [{"hop": 1, "between": ["A", "B"], "largest_moves": "Ti by 3.3 Å and Hf by 1.9 Å", "r2SCAN_energies_along_it_eV": [0.0, 0.33, 0.67, 1.5, 1.96, 2.38, 2.82, 2.17, 1.48, 1.32, 1.24], "is_the_highest": true, "its_moments_or_occupations_change_on_the_way": true}, {"hop": 2, "between": ["E", "B"], "largest_moves": "Ti by 2.1 Å", "r2SCAN_energies_along_it_eV": [2.31, 2.59, 2.45, 2.02, 1.57, 1.38, 1.24]}, {"hop": 3, "between": ["A", "E"], "largest_moves": "Ti by 1.7 Å and Hf by 1.5 Å", "r2SCAN_energies_along_it_eV": [0.0, 0.18, 0.42, 0.88, 1.33, 1.66, 2.25, 2.55, 2.31]}], "a_sequence_of_hops_that_repeats": [1, 2, 3], "at_the_highest_saddle": "Nearest to the guest are 4 O at 1.81 to 2.08 Å."}, "other_spins_with_energies_over_this_lowest_form": [{"unpaired_electrons": 2, "lowest_form_eV": {"r2SCAN": 0.09, "HSE06": 0.08}, "top_of_its_path_eV": {"r2SCAN": 2.66, "HSE06": 2.61}}], "r2SCAN_as_relaxed_by_sites_in_the_supercell_eV": {"96": 2.86, "240": 2.81, "96, for the larger cell's form and saddle": 2.86}, "structures": {"about": "The cells are the host's r²SCAN ones. The atoms are those within 4.5 Å of the guest, in Å from it, as r²SCAN relaxed them. The saddle needn't lie beside the lowest form.", "space_group": "P2_1/c (14)", "conventional_cell_ang": [[5.114, 0.0, 0.0], [0.0, 5.182, 0.0], [-0.871, 0.0, 5.223]], "supercell_ang": [[-3.373, 10.363, -10.446], [3.373, 10.363, 10.446], [14.471, 0.0, 5.223]], "lowest_form": ["Ti 0.00 0.00 0.00", "O -0.10 -0.83 -1.73", "O 0.10 0.83 1.73", "O 0.52 1.75 -0.85", "O -0.52 -1.75 0.85", "O 2.17 -1.20 -0.09", "O -2.18 1.20 0.09", "Hf 1.88 0.25 -1.69", "Hf -1.88 -0.25 1.69", "Hf -1.32 -2.50 -1.10", "Hf 1.32 2.51 1.10", "O 2.83 1.28 0.08", "O -2.83 -1.28 -0.08", "Hf 1.25 -2.84 1.11", "Hf -1.25 2.84 -1.11", "O 1.86 -1.33 2.51", "O -1.86 1.33 -2.51", "O 0.47 -3.44 -0.82", "O -0.47 3.44 0.82", "O 0.96 0.85 -3.46", "O -0.96 -0.85 3.46", "Hf 3.45 -0.19 1.53", "Hf -3.45 0.19 -1.53", "Hf -0.81 -0.20 -3.73", "Hf 0.81 0.20 3.73", "O -2.35 -1.36 -2.71", "O 2.35 1.36 2.71", "O 2.77 -1.33 -2.74", "O -2.77 1.33 2.74", "O 3.34 1.41 -2.57", "O -3.35 -1.40 2.57"], "highest_saddle": ["Ti 0.00 0.00 0.00", "O 0.95 -1.49 0.34", "O -1.31 1.23 -0.66", "O 1.14 1.28 1.03", "O 1.55 0.51 -1.29", "O -1.41 -1.55 -0.85", "O -1.52 0.80 1.83", "Hf 0.27 -0.44 -2.55", "Hf 2.67 -0.22 0.39", "Hf -0.60 2.65 0.79", "Hf -2.83 -0.19 0.27", "Hf -0.53 -2.88 0.80", "O -2.09 -1.67 1.70", "O 0.18 -2.21 2.74", "Hf -0.96 -0.64 3.37", "O 1.15 -2.18 -2.65", "O -0.91 0.96 -3.39", "O 0.76 0.46 3.62", "O -3.51 0.48 -1.60", "Hf -2.40 2.05 -2.33", "O 3.12 -1.69 1.79", "O 3.48 -1.72 -0.89", "O 0.66 3.96 0.02", "Hf 1.92 1.98 2.93", "O -1.70 3.60 -0.91", "O 0.21 3.11 2.65", "Hf 2.79 2.00 -2.26", "O 3.53 0.87 1.96", "O 1.06 3.05 -2.59", "O -1.21 -1.66 -3.62", "O 4.00 0.96 -0.69", "O -3.92 1.34 1.03", "O 1.17 -3.96 1.10", "O 1.75 0.94 -3.87", "O -1.18 -4.20 -0.68", "Hf -2.24 -3.12 -2.30"]}, "notes_on_the_results": {"doubts": ["If the spin changes on the way, to 2 unpaired electrons, the barrier in r²SCAN could be as low as 2.66 eV. The crossing between the spins wasn't calculated.", "If the spin changes on the way, to 2 unpaired electrons, the barrier in HSE06 could be as low as 2.61 eV. The crossing between the spins wasn't calculated."]}, "warnings_in_any_run_including_those_set_aside": {"cutoff_below_recommended": "The cutoff of 420 eV is below the recommended 500 eV.", "changed_orbitals": "An atom's p, d or f electrons moved to other orbitals or atoms between two SCF runs.", "neb_electronic_states": "The barrier may be based on energies from two different electronic states.", "neb_end_point": "The first end point is at least 0.038 eV higher than another geometry on the same side of the energy maximum, so the barrier from this end point is underestimated.", "changed_spin": "The magnetic moment of an atom or the cell changed by 0.5 Bohr magnetons between two SCF runs.", "barrier_in_doubt": "The path is highest at an end point, so it has no barrier, to the accuracy of force_tolerance.", "lost_moment": "An atom or the cell lost its initial magnetic moment."}, "run_times": ["a first look at one charge, with several r²SCAN relaxations side by side, in our DFT code (97 atoms): 939 s on 16 vCPUs (AMD EPYC).", "a stretch of the search, which is many r²SCAN relaxations and elastic bands, in our DFT code, 18 runs (97 to 241 atoms): 2,367 to 7,985 s each on 16 vCPUs (AMD EPYC).", "r²SCAN single point, in our DFT code, 6 runs (97 atoms): 19 to 39 s each on 16 vCPUs (AMD EPYC).", "r²SCAN single point, at the higher cutoff and on the finer mesh, in our DFT code, 7 runs (241 atoms): 134 to 347 s each on 16 vCPUs (AMD EPYC).", "relaxations in r²SCAN and then in HSE06, in our DFT code, 3 runs (97 atoms): 167 to 486 s each on 16 vCPUs (AMD EPYC).", "elastic bands in r²SCAN and then in HSE06, with their ends' relaxations, in our DFT code, 4 runs (97 atoms): 1,808 to 2,452 s each on 16 vCPUs (AMD EPYC).", "HSE06 single point, in our DFT code, 2 runs (97 atoms): 124 to 285 s each on 16 vCPUs (AMD EPYC).", "r²SCAN single points that test a closed shell against spin-polarised states, in our DFT code (241 atoms): 605 s on 16 vCPUs (AMD EPYC).", "r²SCAN and HSE06 single points that test a closed shell against spin-polarised states, in our DFT code, 2 runs (97 atoms): 1,178 to 1,305 s each on 16 vCPUs (AMD EPYC).", "elastic bands in r²SCAN and then in HSE06, with their ends' relaxations, in our DFT code (97 atoms): 1,588 s on 32 vCPUs (AMD EPYC)."]}